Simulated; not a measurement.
{"material": "Pt(001) on ZrO₂-ended BaZrO₃(001) (cubic perovskite structure)", "family": "metal films on oxides and halides", "design": {"metal": "Pt(001)", "substrate": "BaZrO3(001):ZrO2"}, "interface": "Pt(001) on ZrO₂-ended BaZrO₃(001) (cubic perovskite structure)", "metal_structure": "fcc", "model": "A clean film on a clean face, at 0 K. It is strained to a common cell with at least six of its atoms to a layer, and never to a smaller one or a multiple of that, even where the two lattices match, so it usually meets the face at many different sites. The work of adhesion is the work to part them, or twice the metal's surface energy if that is less. The contact angle follows from it by the Young–Dupré equation.", "method": "r²SCAN+rVV10 with PAW at 450 eV, in the DFT code. The learned potential PET-MAD searched for the face's reconstruction and the film's placing, and DFT relaxed the lowest that it found, with the ceramic's lower half held and the film's outer layers rigid. There is no dipole correction. Each material's crystal and surface energy, and an insulator's band edges, were calculated once beforehand, and aren't among this design's timed runs.", "check_against_measurements": {"summary": "The work of adhesion was compared with published wetting, mostly read at second hand (Harding 1970, Ogino 1973, Li 1992, Gladkikh 2015, and others). Nearly all is of liquid drops, whose works were divided by 0.78, the median ratio of the liquids' measured tensions to the calculated surface energies. On 46 pairs, changes were 0.73 J/m² off, against 0.84 for predicting none, but changes of substrate alone were no better than predicting none, and Fe, Co and Ni on silica came out about 1 J/m² too low. So the least change is supported only for a change of metal. A single contact angle, fitted to all pairs, does better, at 0.60. Pairs that reacted in the laboratory were left out, though some are allowed here, such as Ti on MgO. The angle was not scored, and the height and the barrier are unchecked. Three pairs that were found later, on Y₂O₃ and BaTiO₃, were missed by 0.4 to 0.6 J/m², and leave those figures nearly as they are. Only 16 of the listed crystals were compared, so the rest are unchecked, as are films of Sb, Bi and compounds.", "properties": {"work of adhesion": {"bar": "missed, with an error in a change of 0.73 J/m² where at most 0.45 was allowed, and 73% of signs right where 80% were needed", "least_change_taken_as_resolved": "0.8 J/m²"}}, "failed": {"a work of adhesion's change between two substrates": "an error in a change of 0.68 J/m², against a bar of 0.45 and 0.60 for predicting no change"}}, "caution": "Some of these results are doubtful; see the notes after them.", "work_of_adhesion_J_per_m2": 1.6, "work_to_part_J_per_m2": 1.6, "work_to_part_before_sides_relax_J_per_m2": 2.3, "work_to_part_by_PET_MAD_J_per_m2": 1.07, "given_back_as_sides_relax_J_per_m2": {"film": 0.22, "ceramic": 0.48}, "contact_angle_degrees": 111, "metal_surface_energy_J_per_m2": 2.5, "ceramic_surface_energy_mean_of_both_faces_J_per_m2": 1.36, "first_layer_above_highest_ceramic_atom_angstrom": 2.24, "first_layer_to_nearest_ceramic_atom": {"Pt–Ba": {"least_angstrom": 4.49, "mean_angstrom": 4.77, "film_atoms": 9, "film_atoms_near_the_least": 5, "near_means_within_angstrom": 0.35}, "Pt–O": {"least_angstrom": 2.12, "mean_angstrom": 2.79, "film_atoms": 9, "film_atoms_near_the_least": 4, "near_means_within_angstrom": 0.35}, "Pt–Zr": {"least_angstrom": 2.76, "mean_angstrom": 3.09, "film_atoms": 9, "film_atoms_near_the_least": 4, "near_means_within_angstrom": 0.35}}, "in_the_top_angstrom_of_a_cell_of_the_bare_face": "2 O and 1 Zr", "area_angstrom2": 70.3, "film_principal_strains": [0.0071, 0.0071], "angle_as_laid_between_film_shortest_in_plane_bond_and_face_shortest_repeat_degrees": 0.0, "k_mesh": [3, 3, 1], "electron_barrier_with_HSE06_edges_eV": 2.41, "ceramic_HSE06_gap_on_its_mesh_eV": 4.71, "barrier_range_over_the_middle_atoms_eV": 0.57, "barrier_definition": "The bulk's HSE06 conduction edge, lined up on the electrostatic potential at the slab's middle atoms, less the slab's r²SCAN+rVV10 Fermi level. The range is the span of those atoms' line-ups. That span is between single sites of a thin, relaxed slab, and isn't the mean's error. In 173 test designs the innermost atoms alone moved the mean by at most about 0.25 eV.", "bulk_HSE06_and_r2SCAN_edges_seconds_on_16_CPUs": 10, "structure_relaxed_by_PET_MAD": {"cell_angstrom": [[8.387, 0.0, 0.0], [0.0, 8.387, 0.0], [0.0, 0.0, 25.594]], "elements": ["Ba", "Ba", "Ba", "Ba", "O", "O", "O", "O", "Zr", "Zr", "Zr", "Zr", "O", "O", "O", "O", "O", "O", "O", "O", "Ba", "Ba", "Ba", "Ba", "O", "O", "O", "O", "Zr", "Zr", "Zr", "Zr", "O", "O", "O", "O", "O", "O", "O", "O", "Pt", "Pt", "Pt", "Pt", "Pt", "Pt", "Pt", "Pt", "Pt", "Pt", "Pt", "Pt", "Pt", "Pt", "Pt", "Pt", "Pt", "Pt", "Pt", "Pt", "Pt", "Pt", "Pt", "Pt", "Pt", "Pt", "Pt", "Pt", "Pt", "Pt", "Pt", "Pt", "Pt", "Pt", "Pt", "Pt"], "positions_angstrom": [[8.385, 8.383, 5.616], [8.385, 4.19, 5.616], [4.192, 8.383, 5.616], [4.192, 4.19, 5.616], [2.098, 2.1, 5.5], [2.098, 6.294, 5.5], [6.292, 2.1, 5.5], [6.292, 6.294, 5.5], [2.097, 2.097, 7.541], [2.097, 6.29, 7.541], [6.29, 2.097, 7.541], [6.29, 6.29, 7.541], [0.0, 2.097, 7.541], [0.0, 6.29, 7.541], [4.193, 2.097, 7.541], [4.193, 6.29, 7.541], [2.097, 0.0, 7.541], [2.097, 4.193, 7.541], [6.29, 0.0, 7.541], [6.29, 4.193, 7.541], [-0.001, 0.003, 9.667], [0.001, 4.194, 9.734], [4.195, -0.0, 9.733], [4.195, 4.194, 9.734], [2.238, 2.24, 9.716], [2.242, 6.15, 9.716], [6.153, 2.239, 9.717], [6.148, 6.151, 9.716], [2.023, 2.026, 11.758], [2.023, 6.366, 11.756], [6.364, 2.025, 11.76], [6.363, 6.365, 11.758], [8.388, 2.064, 11.395], [8.388, 6.326, 11.392], [4.194, 1.982, 11.943], [4.194, 6.407, 11.946], [2.062, 0.002, 11.391], [1.982, 4.195, 11.945], [6.324, 0.002, 11.394], [6.408, 4.195, 11.946], [9.774, 7.005, 14.361], [9.779, 4.2, 13.959], [9.772, 9.77, 14.363], [7.008, 7.003, 14.358], [7.01, 4.194, 13.958], [7.009, 9.768, 14.36], [12.584, 7.006, 13.959], [12.585, 4.193, 14.322], [12.585, 9.778, 13.958], [11.261, 8.386, 16.129], [11.19, 5.586, 16.175], [11.188, 2.799, 16.174], [8.387, 8.385, 16.262], [8.389, 5.511, 16.127], [8.387, 2.869, 16.13], [5.515, 8.385, 16.127], [5.59, 5.586, 16.174], [5.589, 2.797, 16.174], [9.788, 6.986, 18.131], [9.788, 4.191, 18.131], [9.788, 9.782, 18.131], [6.993, 6.986, 18.131], [6.993, 4.191, 18.131], [6.993, 9.782, 18.131], [12.584, 6.986, 18.131], [12.584, 4.191, 18.131], [12.584, 9.782, 18.131], [11.186, 8.384, 20.094], [11.186, 5.588, 20.094], [11.186, 2.793, 20.094], [8.391, 8.384, 20.094], [8.391, 5.588, 20.094], [8.391, 2.793, 20.094], [5.595, 8.384, 20.094], [5.595, 5.588, 20.094], [5.595, 2.793, 20.094]]}, "structure_relaxed_by_DFT": {"cell_angstrom": [[8.387, 0.0, 0.0], [0.0, 8.387, 0.0], [0.0, 0.0, 25.594]], "elements": ["Ba", "Ba", "Ba", "Ba", "O", "O", "O", "O", "Zr", "Zr", "Zr", "Zr", "O", "O", "O", "O", "O", "O", "O", "O", "Ba", "Ba", "Ba", "Ba", "O", "O", "O", "O", "Zr", "Zr", "Zr", "Zr", "O", "O", "O", "O", "O", "O", "O", "O", "Pt", "Pt", "Pt", "Pt", "Pt", "Pt", "Pt", "Pt", "Pt", "Pt", "Pt", "Pt", "Pt", "Pt", "Pt", "Pt", "Pt", "Pt", "Pt", "Pt", "Pt", "Pt", "Pt", "Pt", "Pt", "Pt", "Pt", "Pt", "Pt", "Pt", "Pt", "Pt", "Pt", "Pt", "Pt", "Pt"], "positions_angstrom": [[8.385, 8.383, 5.616], [8.385, 4.19, 5.616], [4.192, 8.383, 5.616], [4.192, 4.19, 5.616], [2.098, 2.1, 5.5], [2.098, 6.294, 5.5], [6.292, 2.1, 5.5], [6.292, 6.294, 5.5], [2.097, 2.097, 7.541], [2.097, 6.29, 7.541], [6.29, 2.097, 7.541], [6.29, 6.29, 7.541], [0.0, 2.097, 7.541], [0.0, 6.29, 7.541], [4.193, 2.097, 7.541], [4.193, 6.29, 7.541], [2.097, 0.0, 7.541], [2.097, 4.193, 7.541], [6.29, 0.0, 7.541], [6.29, 4.193, 7.541], [0.0, 0.0, 9.632], [0.0, 4.193, 9.712], [4.194, 0.0, 9.71], [4.193, 4.193, 9.719], [2.251, 2.251, 9.711], [2.251, 6.136, 9.711], [6.136, 2.251, 9.711], [6.136, 6.136, 9.711], [2.017, 2.016, 11.726], [2.017, 6.37, 11.725], [6.37, 2.017, 11.726], [6.37, 6.37, 11.725], [8.387, 2.063, 11.365], [8.387, 6.323, 11.364], [4.193, 1.982, 11.936], [4.193, 6.404, 11.938], [2.064, -0.0, 11.364], [1.982, 4.192, 11.935], [6.323, -0.0, 11.364], [6.405, 4.193, 11.937], [9.765, 7.009, 14.338], [9.793, 4.195, 13.974], [9.763, 9.763, 14.337], [7.012, 7.007, 14.338], [6.982, 4.192, 13.976], [7.01, 9.761, 14.338], [12.583, 6.98, 13.977], [12.581, 4.192, 14.312], [12.58, 9.792, 13.975], [11.257, 8.385, 16.111], [11.182, 5.59, 16.141], [11.181, 2.793, 16.141], [8.387, 8.384, 16.232], [8.388, 5.509, 16.106], [8.385, 2.866, 16.112], [5.514, 8.382, 16.108], [5.593, 5.588, 16.142], [5.591, 2.791, 16.141], [9.784, 6.984, 18.063], [9.784, 4.189, 18.063], [9.784, 9.78, 18.063], [6.988, 6.984, 18.063], [6.988, 4.189, 18.063], [6.988, 9.78, 18.063], [12.579, 6.984, 18.063], [12.579, 4.189, 18.063], [12.579, 9.78, 18.063], [11.182, 8.382, 20.026], [11.182, 5.587, 20.026], [11.182, 2.791, 20.026], [8.386, 8.382, 20.026], [8.386, 5.587, 20.026], [8.386, 2.791, 20.026], [5.59, 8.382, 20.026], [5.59, 5.587, 20.026], [5.59, 2.791, 20.026]]}, "notes_on_the_results": {"warnings": ["The ceramic's top, from which the height is taken, is at its highest O, and 0.22 Å above the bare face's. Of the atoms in its outer 1 Å, 4 of 8 O have risen by 0.22 Å and 4 of 8 O have sunk by 0.35 Å. The rest have kept their heights within 0.1 Å."]}, "run_times": ["search of a film's placings with PET-MAD (76 atoms): 51 s on 16 vCPUs (AMD EPYC).", "r²SCAN+rVV10 relaxation of a slab, 5 runs (36 to 76 atoms): 43 to 184 s each on 16 vCPUs (AMD EPYC).", "r²SCAN+rVV10 levels of a slab (76 atoms): 68 s on 16 vCPUs (Intel Xeon)."]}